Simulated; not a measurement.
{"formula": "Ti6Co2Pt", "space_group": "Immm", "property": "optical response and colour of a metal", "method": {"name": "r²SCAN", "program": "dft", "known_error": "In our tests on 21 metals, its reflectance near 633 nm missed the measured one by 4 percentage points in the median, but by 19 to 28 in copper, TiN and AuAl₂, and in an earlier test by 38 in VN."}, "notes": ["The spectrum is that of independent particles, without local fields or spin–orbit coupling. The free electrons' damping isn't calculated, but taken as 0.1 eV. The transitions between bands are smeared by 0.1 eV, and their lifetimes, which would smooth peaks and dips, are left out.", "A reflectance is a flat surface's at normal incidence, and the colour is that of its mirror reflection in daylight. They and ε are means over polarisations. The film is free-standing and has that mean ε, and the sunlight is AM1.5G. The sphere is far smaller than the wavelength, and a value for a range is a mean over photon energy. The dip is the lowest clear local minimum from 390 to 750 nm, and its place is only rough.", "The lowest plasmon is taken as the first energy at which ε₁ rises through zero with an ε₂ under 2, or under 5 if that zero is sharp. The strongest peak of energy loss can lie far higher. Over 8 eV ε₁ often grazes zero, so the plasmon can be many eV wide, and another zero could have counted. Its energy hasn't been tested against measurement.", "The remaining notes are on the crystal's structure and ground state.", "r²SCAN puts the magnetic metals Cr, Fe and Co too low in energy beside many of their compounds, so one that has been made can seem unstable, most of all where that element is among its competing phases."], "structure": {"cell": {"a": 8, "b": 8.155, "c": 8.427}, "sites": [["Ti", "8l", 0, 0.2118, 0.1745], ["Ti", "8m", 0.2953, 0, 0.2398], ["Ti", "8n", 0.3138, 0.2916, 0], ["Co", "4e", 0.152, 0, 0], ["Co", "4i", 0, 0, 0.3575], ["Pt", "2b", 0, 0.5, 0.5], ["Pt", "2d", 0.5, 0, 0.5]], "relaxed_in": "r²SCAN", "starting_structure": "a calculated one from the Alexandria database"}, "values": {"unscreened_plasma_energy_of_free_electrons_eV": 1.72, "least_unscreened_plasma_energy_over_polarisations_eV": 1.26, "polarisation_of_plasmon_and_onset": "along c", "lowest_plasmon_eV": 14.64, "interband_onset_eV": null, "reflectance_percent": {"450 nm": 55, "550 nm": 57, "633 nm": 58, "650 nm": 58}, "permittivity_at_633_nm": {"ε1": 3.0, "ε2": 28}, "dip_in_reflectance": {"wavelength_nm": 450, "reflectance_percent": 55}, "interband_ε2": {"0.5 eV": 72, "0.75 eV": 54, "1 eV": 46, "1.25 eV": 37, "1.5 eV": 34, "2 eV": 28, "3 eV": 21, "5 eV": 9.4}, "colour_CIELAB": {"L*": 80, "a*": 0, "b*": 2, "C*": 2}, "sunlight_absorbed_by_an_opaque_piece_percent": 41, "daylight_through_a_10_nm_film_percent": 17, "width_of_hyperbolic_range_eV": 0.0, "absorption_of_a_small_sphere_in_water_um2_per_um3": {"400 to 700 nm": 11, "700 to 1350 nm": 3.6}, "mean_interband_ε2_from_800_to_2500_nm": 46}, "ground_state": {"method": "r²SCAN", "program": "dft", "energy_above_hull_meV_per_atom": 116, "magnetic_order": "none"}, "notes_on_the_results": {"notes": ["The free electrons' plasma energy is 1.72 eV (1.3 along a, 1.7 along b and 2.1 along c). The plasmon is given for light polarised along c, where the crystal conducts best. That polarisation's ε₁ first rises through zero at 0.20 eV, but with an ε₂ of 180 that is too damped to count as a plasmon. The lowest zero that is sharp, or has little loss, is the plasmon at 14.64 eV.", "For light polarised along c, the ε₂ of the transitions between bands is already over 1 at 0.3 eV, the lowest energy that is looked at, so no onset is given. A clear window, in which it stays under 1 just above the plasmon, is looked for only where the plasmon lies under 5 eV.", "At 633 nm, by axis, ε is 7.9 + 30i along a, 2.9 + 28i along b and −1.8 + 26i along c. Depending on the polarisation, it reflects 57% along a, 57% along b and 59% along c, a contrast of 2 points.", "The absorption of a small sphere of it in water has no strong, clear peak between 0.5 and 5 eV, but rises to 57 μm² per μm³ by 5 eV. The sphere's plasmon needs ε₁ near −3.5 and a small ε₂.", "From 2.56 eV to 3.17 eV, ε₁ is negative for one polarisation and positive for another, and that is the widest of several such stretches. But to count as hyperbolic it has to be larger in size than ε₂ in both, and no such range is 0.05 eV wide. Within that stretch it comes nearest at 2.96 eV, where ε is −1.1 + 22i along a, 1.5 + 20i along b and −2.2 + 20i along c."]}, "run_times": {"this_property": ["r²SCAN single point with independent-particle optics (18 atoms, 6×6×6 k-mesh, 299 bands, k·p interpolation between the k-points): 2.0 min on 16 vCPUs (Intel Xeon)."]}}